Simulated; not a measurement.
{"formula": "Zr2CoRu5B2", "space_group": "P4/mbm", "property": "magnetic ground state among collinear orders", "method": {"name": "r²SCAN", "program": "dft", "known_error": "On metals of V to Ni other than oxides and halides in our tests, it told rightly whether a magnet has a net moment or is an antiferromagnet in 82 of 96, made strong magnets' net moments 14% too large on average, and gave moments to 13 of 22 that have no magnetic order. Its competing phases and elements may have used any of our builds. Put on one zero, their energies agreed within 0.13 meV per atom in nine of ten, but about one magnetic run in fifty ended in another state."}, "notes": ["The moments are spins alone, and a site's is that within a sphere whose radius is about 0.4 of its atom's shortest bond.", "A label such as Ru1 counts that element's sites, in the structure's order.", "The polarisation is averaged over about 0.1 eV.", "Moments that are too large can reverse the polarisation's sign, as they do in iron.", "In our tests r²SCAN made most magnetic metals' net moments too large, a few by over half. A weak moment can be several times too large, and even a large one may not be real."], "caution": "Some of these results are doubtful; see the notes after them.", "values": {"magnetic_order": "ferromagnetic", "kind_of_order_is_decided_in_this_method": true, "net_moment_μB_per_formula_unit": 3.08, "magnetisation_T": 0.27, "site_moments_μB": {"Zr": -0.05, "Co": 2.25, "Ru1": 0.05, "Ru2": 0.25}, "spin_polarisation_at_fermi_level_percent": 14, "list_of_orders": [{"order": "parallel spins", "energy_meV_per_magnetic_atom": 0}, {"order": "spins opposed in none of the Co–Co pairs at 3.06 Å and half at 6.56 Å", "energy_meV_per_magnetic_atom": 11.5}, {"order": "spins opposed in all of the Co–Co pairs at 3.06 Å and all at 6.56 Å", "energy_meV_per_magnetic_atom": 15.7}, {"order": "spins opposed in none of the Co–Co pairs at 3.06 Å and all at 6.56 Å", "energy_meV_per_magnetic_atom": 20}]}, "structure": {"cell": {"a": 9.276, "c": 3.063}, "sites": [["Zr", "4g", 0.1755, 0.6755, 0], ["Co", "2a", 0, 0, 0], ["Ru", "2c", 0, 0.5, 0.5], ["Ru", "8j", 0.0714, 0.2136, 0.5], ["B", "4g", 0.3755, 0.8755, 0]], "relaxed_in": "r²SCAN", "starting_structure": "a calculated one from the Alexandria database"}, "ground_state": {"method": "r²SCAN", "program": "dft", "energy_above_hull_meV_per_atom": 0}, "notes_on_the_results": {"notes": ["By their coarse meshes of k-points, the list's energies can be several meV off.", "This is the lowest state found from ten collinear starts. The list's distances and energies, per Co, are from rougher runs with fewer k-points, on the structure relaxed from parallel spins. With the full k-points, and relaxed only where that promised a gain, the best other state lies 9.0 meV per Co higher. The list leaves out further states, from +38 up."]}}